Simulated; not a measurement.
{"formula": "Zr3C", "space_group": "Immm", "property": "plasma frequency and Fermi velocity", "method": {"name": "r²SCAN", "program": "The DFT code and BoltzTraP2 26.3.1", "known_error": "In our tests on 28 metals, its plasma frequencies missed the measured ones by 13% in the median and were mostly too high, most of all in the magnets Fe and FeSn, at 1.7 and 2.6 times the measured."}, "notes": ["BoltzTraP2 interpolated the bands from 438 irreducible k-points. The sums over the Fermi surface are at 300 K, without spin–orbit coupling. The plasma frequency is Drude's, unscreened. All electrons are taken to have one mean free path λ, which isn't calculated. Correlations that make electrons heavier are left out."], "structure": {"cell": {"a": 3.351, "b": 4.57, "c": 10.095}, "sites": [["Zr", "2a", 0, 0, 0], ["Zr", "4i", 0, 0, 0.3455], ["C", "2d", 0.5, 0, 0.5]], "relaxed_in": "r²SCAN", "starting_structure": "a calculated one from the Open Quantum Materials Database"}, "values": {"plasma_frequency_eV": 3.56, "rms_fermi_velocity_1e5_m_per_s": 3.47, "resistivity_times_mean_free_path_1e-16_ohm_m2": 14.6, "lowest_plasma_frequency_eV": 3.11, "highest_plasma_frequency_eV": 4.23, "resistivity_times_mean_free_path_along_best_axis_1e-16_ohm_m2": 11.2, "resistivity_times_mean_free_path_along_worst_axis_1e-16_ohm_m2": 17.8}, "ground_state": {"method": "r²SCAN", "program": "dft", "energy_above_hull_meV_per_atom": 95, "magnetic_order": "none"}, "notes_on_the_results": {"notes": ["The plasma frequency is 4.23 eV along a, 3.24 along b and 3.11 along c, with a root mean square of 3.56. On their own k-mesh, these sums have 0.78 states per eV and atom at the Fermi level.", "The resistivity times λ is 11.2 × 10⁻¹⁶ Ω m² along a, 16.8 along c and 17.8 along b, with a harmonic mean of 14.6."]}, "run_times": {"this_property": ["r²SCAN single point with band energies, 3 runs (4 atoms, 576 k-points): from 9 s (bands at 159 k-points) to 17 s (bands at 438 k-points) on 4 vCPUs (AMD EPYC), summing to 40 s.", "BoltzTraP2, band interpolation and Boltzmann transport, 2 runs (4 atoms, 3 bands): 4 s (159 irreducible k-points) and 4 s (438 irreducible k-points) on 4 vCPUs (AMD EPYC).", "Together these used 3.2 vCPU-minutes."]}}